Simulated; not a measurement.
{"formula": "HoPtSb", "space_group": "F-43m", "property": "elastic stiffness", "method": {"name": "r²SCAN, from the stresses under strains of about 1% with the atoms relaxed, at 0 K", "program": "our DFT code", "known_error": "In our tests of r²SCAN on semiconductors and insulators without moments, the bulk modulus was typically 6% from the measured one (167 crystals), and the shear modulus 4%, mostly too high (57)."}, "notes": ["The constants are the independent ones, in Voigt's notation.", "The first three moduli are a polycrystal's, as Hill's means of Reuss's and Voigt's bounds, and they give the sound speeds and the Debye temperature. The hydrostatic bulk modulus is a single crystal's, in the limit of zero pressure. The minimum conductivity is Cahill's estimate of what vibrations alone would carry in the same solid fully disordered, at high temperature, and isn't the crystal's.", "An elastically stable crystal can still have unstable vibrations.", "With 4f held in the core, any softening from those electrons' order or their response to a strain is left out. In our tests on 19 such crystals of trivalent lanthanides, eight of them elements, the bulk modulus was typically 4% from the measured one.", "The values leave out spin–orbit coupling.", "The remaining notes are on the crystal's structure and ground state.", "Ho is calculated as trivalent, with its 4f electrons held in the core, so their moment and levels are left out. Its PAW file is pslibrary's, regenerated with an added f projector that was set by agreement with VASP.", "The ground state's band edges weren't searched for again with spin–orbit coupling, so its gap with that may be too wide. The ground state's two gaps alone don't show whether spin–orbit coupling has inverted the bands.", "With spin–orbit coupling a gap in r²SCAN is usually too narrow, unless the bands are inverted, so it needn't be nearer the real one than the gap without.", "The ground state's values with spin–orbit coupling are our DFT code's without it, plus the changes that VASP finds in r²SCAN, since our DFT code can't add it with our PAW files that hold 4f electrons in the core."], "caution": "The crystal's structure or ground state is in some doubt; see the notes after the results.", "values": {"bulk_modulus_GPa": 112, "shear_modulus_GPa": 55.1, "young_modulus_GPa": 142, "poisson_ratio": 0.29, "elastically_stable": true, "elastic_constants_GPa": {"C11": 182, "C12": 76.4, "C44": 56.6}, "density_g_per_cm3": 11.4, "hydrostatic_bulk_modulus_GPa": 112, "bulk_modulus_bounds_GPa": [112, 112], "shear_modulus_bounds_GPa": [55.0, 55.1], "universal_anisotropy_index": 0.0, "bulk_over_shear_modulus": 2.03, "young_moduli_along_x_y_z_GPa": [137, 137, 137], "linear_compressibilities_along_x_y_z_per_TPa": [2.99, 2.99, 2.99], "longitudinal_sound_speed_km_per_s": 4.03, "transverse_sound_speed_km_per_s": 2.2, "mean_sound_speed_km_per_s": 2.45, "debye_temperature_K": 255, "minimum_lattice_thermal_conductivity_W_per_m_K": 0.57}, "structure": {"cell": {"a": 6.548}, "sites": [["Ho", "4a", 0, 0, 0], ["Pt", "4c", 0.25, 0.25, 0.25], ["Sb", "4b", 0.5, 0.5, 0.5]], "relaxed_in": "r²SCAN", "starting_structure": "a calculated one from the Materials Project"}, "ground_state": {"method": "r²SCAN", "program": "our DFT code", "energy_above_hull_meV_per_atom": 0, "magnetic_order_without_4f_moments": "none"}, "notes_on_the_results": {"notes": ["The remaining notes are on the crystal's structure and ground state.", "Without spin–orbit coupling, a narrow gap in r²SCAN of a compound of Sb, Te, Hg or Tl can be too wide as well as too narrow."]}, "run_times": {"this_property": ["Our DFT code, r²SCAN relaxation in a fixed cell for the elastic constants, 2 runs (3 atoms, 16×16×16 k-mesh): 51 s (5 steps) and 54 s (4 steps) on 16 vCPUs (AMD EPYC)."]}}